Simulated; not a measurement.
{"formula": "AuGe4Te5", "space_group": "I4/mmm", "property": "orbital make-up of the electronic states", "method": {"name": "r²SCAN+rVV10, with Löwdin's projections of the states", "program": "our DFT code", "known_error": "In our tests on 61 crystals, our DFT code and VASP agreed within 0.05 eV on a centre and 1 point on a share nine times in ten, but another choice of orbitals often changes a share by 10 to 60% of itself, and typically moves a centre by 0.1 eV, or by 0.3 for an early metal's d and 0.7 for a metal's p."}, "notes": ["Our DFT code projects the states on free atoms' orbitals, made orthogonal by Löwdin's method, and our own script averages over energy, so counts and shares are approximate.", "A shell's centre is the mean energy of the middle 80% of its filled states, over all its element's atoms, and its marks are the means around their 10% and 90% points. Its count includes its share of the bonds, so a formally empty shell has one too.", "Energies are from the Fermi level, and states are counted down to −12 eV, or −17 for Ge 4s, Ge 4p, Te 5s and Te 5p. A shell may have gaps between its marks, so its centre is a mean and needn't be a level. Weight in a distant band can pull a mark far out, and the centre too.", "Densities of states are of both spins, and are converged to about 5%, except beside narrow peaks and in dips. Those at the Fermi level are averaged over about 0.1 eV, so beside a steep edge they take in its tail.", "The rest of the states lies in shells that aren't named, such as most elements' outer s, or in no orbital, as between the atoms. Most metals' empty p shells aren't projected on, so their neighbours' counts and shares take in part of that weight.", "These states are calculated without spin–orbit coupling, which would split Au 5d and Te 5p."], "structure": {"cell": {"a": 4.145, "c": 29.461}, "sites": [["Au", "2a", 0, 0, 0], ["Ge", "4e", 0, 0, 0.1982], ["Ge", "4e", 0, 0, 0.4], ["Te", "2b", 0, 0, 0.5], ["Te", "4e", 0, 0, 0.0989], ["Te", "4e", 0, 0, 0.3001]], "relaxed_in": "r²SCAN+rVV10", "starting_structure": "a calculated one from the Alexandria database"}, "values": {"filled_shells": {"Au 5d": {"electrons_per_atom": 9.7, "centre_eV": -4.29, "lower_mark_eV": -5.3, "upper_mark_eV": -2.7}, "Ge 4s": {"electrons_per_atom": 1.8, "centre_eV": -7.67, "lower_mark_eV": -11.5, "upper_mark_eV": -1.6}, "Ge 4p": {"electrons_per_atom": 2.3, "centre_eV": null, "lower_mark_eV": null, "upper_mark_eV": -1.2}, "Te 5s": {"electrons_per_atom": 1.8, "centre_eV": -11.6, "lower_mark_eV": -13.0, "upper_mark_eV": -6.3}, "Te 5p": {"electrons_per_atom": 4.1, "centre_eV": -3.32, "lower_mark_eV": -7.2, "upper_mark_eV": -0.9}}, "states_at_the_fermi_level_per_eV_per_atom": 0.23, "mean_states_per_eV_per_atom_in_ranges_from_the_fermi_level": {"−1.5 to 0 eV": 0.45, "−0.3 to 0 eV": 0.29, "0 to 0.3 eV": 0.21, "0 to 1.5 eV": 0.36}, "shares_at_the_fermi_level_percent": {"Te 5p": 57, "Ge 4p": 16, "Ge 4s": 12, "Au 5d": 9, "Te 5s": 2, "the rest": 4}, "states_at_the_fermi_level_per_eV_per_atom_of_its_element": {"Au 5d": 0.2, "Ge 4s": 0.066, "Ge 4p": 0.092, "Te 5s": 0.011, "Te 5p": 0.26}}, "ground_state": {"method": "r²SCAN+rVV10", "program": "our DFT code", "energy_above_hull_meV_per_atom": 61, "magnetic_order": "none"}, "notes_on_the_results": {"notes": ["Part of Ge 4p lies far down, among the s bands, which pull its lower mark down to −11.2 eV, and can pull its centre too, which comes out at −4.16 eV, so neither is given as a value.", "Within 1.5 eV of the Fermi level the density of states, per eV and atom and averaged over about 0.1 eV, is highest (0.54) at +1.20 eV. Within 1.5 eV of the Fermi level it is lowest (0.15) at +0.55 eV."]}, "run_times": {"this_property": ["Our DFT code, r²SCAN+rVV10 single point with density of states (10 atoms, 9×9×9 k-mesh, 16×16×16 k-mesh for the density of states): 49 s on 16 vCPUs (AMD EPYC)."]}}